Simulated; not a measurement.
{"reaction": "W(tBu)Cl5 → WCl5 + tBu", "what": "Loss of tBu from (tert-butyl)pentachlorotungsten as a radical, in the gas", "ligands": {"tBu": "tert-butyl"}, "about": "Each species is calculated as one uncharged molecule in vacuum, in its lowest form found, whatever its form in a real solid, liquid or vapour. Molecules are chosen to fill series, and some have never been made.", "series": ["Loss of X from WCl5X as a radical, in the gas"], "method": {"program": "The DFT code, in Gaussian basis sets, with all electrons and scalar relativity (X2C).", "structures": "Shapes, conformers and spins were searched with the learned potential OrbMol-v2. The lowest few of each spin were then relaxed in PBE0-D3(BJ), which also gave the harmonic vibrations. That used x2c-TZVPPall on C and H, and the energies' basis on other atoms.", "energies": "Single points on those structures, each with a search for lower electronic states, in x2c-TZVPPall (quadruple zeta from K on) with added diffuse functions, and with no counterpoise correction. Open shells are unrestricted, and so is a singlet where that lowers it. Each species has the spin that is lowest in ωB97M-V, which is the main method. ωB97M(2) is a double hybrid. Its second-order term can fail badly for a partly filled d shell, above all in the first row.", "CCSD(T)": "On restricted Hartree–Fock orbitals, in x2c-TZVPPall, plus MP2's change on going to x2c-QZVPPall with added diffuse functions. Hf to Hg instead have cc-pwCVTZ-PP and cc-pwCVQZ-PP, with core potentials. The valence is correlated, with any shells just under it, and the rest is frozen. It isn't extrapolated to a complete basis.", "thermal_terms": "An ideal gas at 1 bar, of rigid rotors with PBE0-D3(BJ)'s unscaled harmonic vibrations. The entropy of modes under about 100 cm⁻¹ is damped by Grimme's formula. Only one conformer counts, so entropies and free energies of floppy molecules are rough. All the methods share these terms, and the spin–orbit shift.", "charges_and_bond_orders": "Intrinsic charges and spin populations come from the DFT code's own form of intrinsic atomic orbitals, and bond orders are Wiberg–Mayer indices in similar orbitals.", "spin_orbit_coupling": "Its shift is that of self-consistent two-component PBE0, in a triple-zeta basis with spin–orbit core potentials on heavy atoms. A light degenerate radical has its first-order lowering instead, and a free F, Cl or Br atom has its hydride's shift plus that lowering (an atom's from the DFT code's built-in PBE atom)."}, "check_against_measurements": "On 30 measured transition metals' bond enthalpies (nearly all to F, Cl or methyl, and none of them to Zr or Hf), ωB97M-V is off by a mean of 18 kJ/mol (4.8%), and passes the marks that were set beforehand. Its changes between like molecules are 23% off, and 47 of the 49 clear ones have the right sign. The other methods' mean errors are PBE0-D3(BJ) 3.7%, r²SCAN-D4 6.2%, ωB97M(2) 5.3%, CCSD(T) 3.8% on 25. CCSD(T)'s leaves out 1 case with a free Cu atom or opposed spins, withheld by a rule made after this check showed that such values can be far off.", "check_of_the_search": "Of 139 random reactions that were searched again, with 2.5 times the effort and other random starts, 0 of 263 species and 2 of 32 saddles came out over 4 kJ/mol lower. The largest fall in a barrier was 41 kJ/mol (13%). The reaction enthalpies moved by a mean of 0.1 kJ/mol (0.04%). That leaves out 1 whose repeat hadn't ended.", "doubts": ["WCl5 has a degenerate ground state, whose spin–orbit lowering (about 13 kJ/mol to first order) is treated only roughly, and may be missed in part or wholly. Every method shares that error.", "Some of these results are doubtful; see the notes after them."], "products_less_reactants": {"enthalpy_at_298_K_kJ_per_mol": {"ωB97M-V": 43.5, "PBE0-D3(BJ)": 47.4, "r²SCAN-D4": 49.3, "ωB97M(2)": 77.0, "CCSD(T)": 72.2}, "agreement": "The 5 values agree on its sign. They span 33 kJ/mol, or 77% of ωB97M-V's.", "its_parts_kJ_per_mol": {"ωB97M-V electronic energy": 61.6, "spin–orbit shift": -7.9, "PBE0-D3(BJ) zero-point energy": -13.9, "heating to 298 K": 3.7}, "PBE0-D3(BJ)_entropy_at_298_K_J_per_mol_K": 209, "ωB97M-V_Gibbs_energy_at_1_bar_kJ_per_mol": {"298 K": -19, "500 K": -60, "700 K": -100}, "D3(BJ)_dispersion's_part_of_PBE0's_value_kJ_per_mol": 35.2}, "the_broken_bond_in_PBE0-D3(BJ)": {"ligand": "tBu", "distances_Å": {"W–C": 2.22}, "bond_order": 0.76, "relaxed_force_constant_N_per_m": 135, "ligand's_intrinsic_charge_e": -0.05, "ligand's_Bader_charge_e": -0.08, "electronic_energy_to_part_the_unrelaxed_fragments_kJ_per_mol": 212, "their_relaxation_afterwards_kJ_per_mol": {"the rest": -101, "the ligand": -45}}, "repeat_with_ωB97M-V's_structures": {"reaction": {"enthalpy_at_298_K_kJ_per_mol": {"ωB97M-V": 43.5, "PBE0-D3(BJ)": 46.2, "r²SCAN-D4": 48.1, "ωB97M(2)": 76.6}, "change_from_the_first_kJ_per_mol": {"ωB97M-V electronic energy": 0.5, "zero-point energy": -0.3}}}, "ceilings_on_the_rate": {"method": "A rough ceiling, as no path was searched: the equilibrium constant, times the rate at which the two products would rejoin if every collision of hard spheres 5 Å across did so, and at most kT/h. A barrier to rejoining, a change of spin or the need to line up makes the real rate lower, perhaps by powers of ten. It's the forward rate alone, in the high-pressure limit, so a small molecule at a reactor's pressure can be far slower, and a surface far faster. The rates aren't checked against measurements, and an error of 10 kJ/mol changes one 8-fold at 300 °C. The methods share their entropies, whose error can be tenfold too, and isn't in the spread.", "200 °C": {"log10_of_the_rate_per_s": {"ωB97M-V": 13.0, "PBE0-D3(BJ)": 13.0, "r²SCAN-D4": 13.0, "ωB97M(2)": 12.1, "CCSD(T)": 12.6}, "spread_across_methods_in_powers_of_ten": 0.9, "at the cap that kT/h sets": ["ωB97M-V", "PBE0-D3(BJ)", "r²SCAN-D4"]}, "300 °C": "In every method it's at the cap that kT/h sets, 10^13.1 per s, so the energies don't limit it.", "400 °C": "In every method it's at the cap that kT/h sets, 10^13.1 per s, so the energies don't limit it."}, "species": [{"species": "W(tBu)Cl5", "name": "(tert-butyl)pentachlorotungsten", "formula": "C4H9Cl5W", "spin": "singlet", "starts_relaxed": {"by the learned potential": 24, "by DFT, until clearly higher": 2}, "in_PBE0-D3(BJ)": {"bonds_to_the_centre": [{"ligand": "tBu", "count": 1, "distances_Å": {"W–C": 2.22}, "bond_order": 0.76, "relaxed_force_constant_N_per_m": 135, "ligand's_intrinsic_charge_e": -0.05}, {"ligand": "Cl", "count": 1, "distances_Å": {"W–Cl": 2.351}, "bond_order": 0.8, "relaxed_force_constant_N_per_m": 168, "ligand's_intrinsic_charge_e": -0.32}, {"ligand": "Cl", "count": 2, "distances_Å": {"W–Cl": 2.264}, "bond_order": 0.97, "relaxed_force_constant_N_per_m": 235, "ligand's_intrinsic_charge_e": -0.22}, {"ligand": "Cl", "count": 1, "distances_Å": {"W–Cl": 2.312}, "bond_order": 0.82, "relaxed_force_constant_N_per_m": 196, "ligand's_intrinsic_charge_e": -0.32}, {"ligand": "Cl", "count": 1, "distances_Å": {"W–Cl": 2.287}, "bond_order": 1.0, "relaxed_force_constant_N_per_m": 206, "ligand's_intrinsic_charge_e": -0.22}], "angles_degrees": {"C–W–Cl": [77, 86, 87, 113, 156], "Cl–W–Cl": [79, 86, 91, 95, 96, 167, 170]}, "centre's_charge_e": {"intrinsic": 1.34, "Bader": 2.42}, "dipole_moment_D": 3.52, "highest_filled_level_eV": -7.71, "orbital_gap_eV": 3.25, "zero_point_energy_kJ_per_mol": 336.8, "entropy_at_298_K_J_per_mol_K": 510, "strongest_harmonic_infrared_bands_[cm⁻¹,km/mol]": [[319, 61], [340, 41], [377, 211], [1135, 83], [3047, 67]], "atoms_Å": "W 0.000 0.000 0.000; C 0.908 2.490 -1.819; C 0.006 1.267 -1.823; C -1.340 1.695 -2.381; C 0.621 0.158 -2.709; H 0.848 2.972 -2.800; H 1.950 2.244 -1.628; H 0.577 3.214 -1.075; H -1.989 0.853 -2.608; H -1.173 2.254 -3.307; H -1.856 2.357 -1.685; H 0.709 0.617 -3.702; H -0.009 -0.723 -2.824; H 1.625 -0.144 -2.413; Cl -0.911 2.028 0.766; Cl -1.973 -0.820 -0.750; Cl 2.149 0.649 0.291; Cl 0.847 -2.122 -0.354; Cl -0.385 -0.493 2.199"}}, {"species": "WCl5", "name": "tungsten pentachloride", "formula": "Cl5W", "spin": "doublet", "⟨S²⟩_in_ωB97M-V": 0.755, "starts_relaxed": {"by the learned potential": 16, "by DFT, until clearly higher": 6}, "in_PBE0-D3(BJ)": {"bonds_to_the_centre": [{"ligand": "Cl", "count": 2, "distances_Å": {"W–Cl": 2.3}, "bond_order": 0.88, "relaxed_force_constant_N_per_m": 226, "ligand's_intrinsic_charge_e": -0.32}, {"ligand": "Cl", "count": 2, "distances_Å": {"W–Cl": 2.233}, "bond_order": 1.04, "relaxed_force_constant_N_per_m": 250, "ligand's_intrinsic_charge_e": -0.21}, {"ligand": "Cl", "count": 1, "distances_Å": {"W–Cl": 2.219}, "bond_order": 1.07, "relaxed_force_constant_N_per_m": 264, "ligand's_intrinsic_charge_e": -0.18}], "angles_degrees": {"Cl–W–Cl": [89, 91, 116, 122, 177]}, "centre's_charge_e": {"intrinsic": 1.24, "Bader": 2.3}, "centre's_intrinsic_spin_population": 0.86, "dipole_moment_D": 0.67, "highest_filled_level_eV": -6.97, "orbital_gap_eV": 2.32, "zero_point_energy_kJ_per_mol": 17.0, "entropy_at_298_K_J_per_mol_K": 407, "strongest_harmonic_infrared_bands_[cm⁻¹,km/mol]": [[120, 22], [369, 156], [397, 149], [417, 9], [426, 81]], "atoms_Å": "W 0.000 0.000 0.000; Cl 0.737 0.326 -2.154; Cl -2.106 0.159 -0.725; Cl -0.787 -0.233 2.148; Cl 1.057 -1.947 0.122; Cl 0.979 1.917 0.596"}}, {"species": "tBu", "name": "tert-butyl radical", "formula": "C4H9", "smiles": "C[C](C)C", "spin": "doublet", "⟨S²⟩_in_ωB97M-V": 0.754}], "notes_on_the_results": {"doubts": ["ωB97M-V's reaction energy is 29 kJ/mol below CCSD(T)'s 90 (both electronic), so the main value is unsure."]}, "run_times": ["search over shapes, conformers and spins, with the learned potential OrbMol-v2, 3 runs (6 to 19 atoms): 9 to 149 s each on 4 vCPUs (AMD EPYC).", "PBE0-D3(BJ) relaxations and vibrations, in the DFT code (19 atoms): 390 s on 16 vCPUs (AMD EPYC).", "single points in four functionals, with PBE0's charges and bond orders, in the DFT code, 2 runs (19 atoms): 249 to 325 s each on 16 vCPUs (AMD EPYC).", "PBE0-D3(BJ) relaxations and vibrations, in the DFT code, 2 runs (6 to 13 atoms): 42 to 1,772 s each on 4 vCPUs (AMD EPYC).", "single points in four functionals, with PBE0's charges and bond orders, in the DFT code, 4 runs (6 to 13 atoms): 39 to 432 s each on 4 vCPUs (AMD EPYC, Intel Xeon).", "PBE0 single points without and with spin–orbit coupling, in the DFT code (19 atoms): 81 s on 8 vCPUs (AMD EPYC).", "CCSD(T) in a triple-zeta basis, and MP2 in a quadruple-zeta one, in the DFT code (19 atoms): 42 s on one H200.", "PBE0 single points without and with spin–orbit coupling, in the DFT code, 2 runs (6 to 13 atoms): 26 to 89 s each on 4 vCPUs (AMD EPYC).", "CCSD(T) in a triple-zeta basis, and MP2 in a quadruple-zeta one, in the DFT code (6 atoms): 639 s on 16 vCPUs (AMD EPYC).", "CCSD(T) in a triple-zeta basis, and MP2 in a quadruple-zeta one, in the DFT code (13 atoms): 83 s on 8 vCPUs (AMD EPYC).", "PBE0-D3(BJ) single points of the two unrelaxed fragments, in the DFT code (6 atoms): 36 s on 8 vCPUs (AMD EPYC).", "ωB97M-V relaxation and vibrations, in the DFT code (19 atoms): 539 s on 16 vCPUs (Intel Xeon).", "ωB97M-V relaxation and vibrations, in the DFT code, 2 runs (6 to 13 atoms): 76 to 983 s each on 8 vCPUs (AMD EPYC)."]}